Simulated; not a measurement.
{"formula": "HoSeF", "space_group": "Pnma", "property": "elastic stiffness", "method": {"name": "r²SCAN, from the stresses under strains of about 1% with the atoms relaxed, at 0 K", "program": "our DFT code", "known_error": "In our tests of r²SCAN on semiconductors and insulators without moments, the bulk modulus was typically 6% from the measured one (167 crystals), and the shear modulus 4%, mostly too high (57)."}, "notes": ["The constants are the independent ones, in Voigt's notation, with x along a and y in the plane of a and b.", "The first three moduli are a polycrystal's, as Hill's means of Reuss's and Voigt's bounds, and they give the sound speeds and the Debye temperature. The hydrostatic bulk modulus is a single crystal's, in the limit of zero pressure. The minimum conductivity is Cahill's estimate of what vibrations alone would carry in the same solid fully disordered, at high temperature, and isn't the crystal's.", "An elastically stable crystal can still have unstable vibrations.", "With 4f held in the core, any softening from those electrons' order or their response to a strain is left out. In our tests on 19 such crystals of trivalent lanthanides, eight of them elements, the bulk modulus was typically 4% from the measured one.", "The remaining notes are on the crystal's structure and ground state.", "Ho is calculated as trivalent, with its 4f electrons held in the core, so their moment and levels are left out. Its PAW file is pslibrary's, regenerated with an added f projector that was set by agreement with VASP.", "The gap in r²SCAN is usually too narrow, but the 4f levels that are left out, above all Pr's and Tb's, can really lie inside a wide gap, and make the real one narrower still."], "caution": "The crystal's structure or ground state is in some doubt; see the notes after the results.", "structure": {"cell": {"a": 9.878, "b": 4.067, "c": 6.273}, "sites": [["Ho", "4c", 0.0781, 0.25, 0.2326], ["Se", "4c", 0.3339, 0.25, 0.0343], ["F", "4c", 0.4673, 0.25, 0.5913]], "relaxed_in": "r²SCAN", "starting_structure": "a calculated one from the Materials Project"}, "values": {"bulk_modulus_GPa": 82.9, "shear_modulus_GPa": 31.3, "young_modulus_GPa": 83.5, "poisson_ratio": 0.33, "elastically_stable": true, "elastic_constants_GPa": {"C11": 116, "C12": 47.3, "C13": 79.6, "C22": 159, "C23": 51.3, "C33": 115, "C44": 37.5, "C55": 40.2, "C66": 21.1}, "density_g_per_cm3": 6.93, "hydrostatic_bulk_modulus_GPa": 82.8, "bulk_modulus_bounds_GPa": [82.8, 82.9], "shear_modulus_bounds_GPa": [28.8, 33.9], "universal_anisotropy_index": 0.88, "bulk_over_shear_modulus": 2.64, "young_moduli_along_x_y_z_GPa": [59.8, 134, 57.7], "linear_compressibilities_along_x_y_z_per_TPa": [4.33, 3.69, 4.05], "longitudinal_sound_speed_km_per_s": 4.24, "transverse_sound_speed_km_per_s": 2.13, "mean_sound_speed_km_per_s": 2.39, "debye_temperature_K": 257, "minimum_lattice_thermal_conductivity_W_per_m_K": 0.62}, "ground_state": {"method": "r²SCAN", "program": "our DFT code", "energy_above_hull_meV_per_atom": 0, "magnetic_order_without_4f_moments": "none"}, "notes_on_the_results": {"notes": ["The remaining notes are on the crystal's structure and ground state.", "Learned potentials relaxed some other structures of this formula and put them higher, and DFT didn't calculate them, so one may still be lower."]}, "run_times": {"this_property": ["Our DFT code, r²SCAN relaxation in a fixed cell for the elastic constants, 7 runs (12 atoms, 105 k-points): from 10 s (2 steps) to 36 s (5 steps) on 16 vCPUs, summing to 2.4 min."]}}